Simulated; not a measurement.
{"formula": "Ca2AlTaO6", "space_group": "C2/m", "property": "orbital make-up of the electronic states", "method": {"name": "r²SCAN, with Löwdin's projections of the states", "program": "our DFT code", "known_error": "In our tests on 61 crystals, our DFT code and VASP agreed within 0.05 eV on a centre and 1 point on a share nine times in ten, but another choice of orbitals often changes a share by 10 to 60% of itself, and typically moves a centre by 0.1 eV, or by 0.3 for an early metal's d and 0.7 for a metal's p."}, "notes": ["Our DFT code projects the states on free atoms' orbitals, made orthogonal by Löwdin's method, and our own script averages over energy, so counts and shares are approximate.", "A shell's centre is the mean energy of the middle 80% of its filled states, over all its element's atoms, and its marks are the means around their 10% and 90% points. Its count includes its share of the bonds, so a formally empty shell has one too.", "What a shell has below the lowest energy that is counted, as in the 2s bands of N, O and F, is left out, so its count can be short.", "Energies are from the valence-band top, and states are counted down to −12 eV. A shell may have gaps between its marks, so its centre is a mean and needn't be a level. Weight in a distant band can pull a mark far out, and the centre too.", "The shares of the highest filled and the lowest empty state are means over any states that are degenerate with them. Those within 0.3 eV can differ, since a flatter band nearby can outweigh that state.", "The rest of the states lies in shells that aren't named, such as most elements' outer s, or in no orbital, as between the atoms. Most metals' empty p shells aren't projected on, so their neighbours' counts and shares take in part of that weight.", "The empty d shell of Ca is projected on for the shares, and not for the counts.", "The d shell of Ca is wide enough to take in part of the neighbours' states, so its weight in the filled states can be too high.", "These states are calculated without spin–orbit coupling, which would split Ta 5d.", "The remaining notes are on the crystal's structure and ground state.", "In a wide-gap oxide of Ti, V, Nb, Ta, Mo or W, the gap in r²SCAN is typically 0 to 15% below the measured edge of absorption, by our tests."], "structure": {"cell": {"a": 9.302, "b": 5.403, "c": 5.409, "beta": 125.27}, "sites": [["Ca", "4i", 0.2512, 0, 0.7617], ["Al", "2a", 0, 0, 0], ["Ta", "2d", 0, 0.5, 0.5], ["O", "4i", 0.2455, 0, 0.3241], ["O", "8j", 0.042, 0.2453, 0.7973]], "relaxed_in": "r²SCAN", "starting_structure": "a calculated one from the Open Quantum Materials Database"}, "values": {"filled_shells": {"Al 3p": {"electrons_per_atom": 0.7, "centre_eV": -4.01, "lower_mark_eV": -5.0, "upper_mark_eV": -2.0}, "Ta 5d": {"electrons_per_atom": 2.4, "centre_eV": -3.76, "lower_mark_eV": -5.1, "upper_mark_eV": -2.1}, "O 2p": {"electrons_per_atom": 5.1, "centre_eV": -2.24, "lower_mark_eV": -4.7, "upper_mark_eV": -0.5}}, "shares_within_0.3_eV_of_the_valence_band_top_percent": {"O 2p": 95, "Ca 3d": 3, "the rest": 1}, "shares_within_0.3_eV_of_the_conduction_band_bottom_percent": {"Ta 5d": 64, "O 2p": 18, "Ca 3d": 11, "the rest": 6}, "shares_of_the_highest_filled_state_percent": {"O 2p": 96, "Ca 3d": 3, "the rest": 1}, "shares_of_the_lowest_empty_state_percent": {"Ta 5d": 61, "O 2p": 19, "Ca 3d": 13, "the rest": 7}}, "ground_state": {"method": "r²SCAN", "program": "our DFT code", "energy_above_hull_meV_per_atom": 9, "magnetic_order": "none"}, "notes_on_the_results": {"notes": ["The remaining notes are on the crystal's structure and ground state.", "The crystal lies 9 meV per atom above another structure of this formula, one from OQMD in space group P2_1/c."]}, "run_times": {"this_property": ["Our DFT code, r²SCAN single point with density of states, 2 runs (10 atoms, 7×7×7 k-mesh, 15×15×15 k-mesh for the density of states): 25 to 29 s each on 16 vCPUs (AMD EPYC).", "Of these, the runs added for the analysis of the shells (methods run: r²SCAN) used 6.7 vCPU-minutes.", "Of these, the runs added for the analysis of the band edges (methods run: r²SCAN) used 7.7 vCPU-minutes.", "A calculation may also rest on runs that weren't added for it."]}}